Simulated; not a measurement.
{"formula": "Rb3Bi2NpS6", "space_group": "C2/m", "property": "magnetic ordering temperature, exchange couplings and magnons", "method": {"name": "r²SCAN linear response, with a classical Monte Carlo", "program": "The DFT code and UppASD 6.0.2", "known_error": "Our tests had too few crystals with such spins to give its error."}, "notes": ["These values belong to the calculated collinear order, which may well not be the real one, and another order would have others.", "The spins are turned slightly, with all the electrons free to relax, and the energy is mapped on E = −Σ J e·e over pairs of unit vectors, so a positive J favours parallel spins.", "The response is on a k-mesh of 32 points, with 252 empty bands and a smearing of 0.05 eV.", "The Curie–Weiss temperature is much rougher than an ordering temperature, and can have the wrong sign where couplings compete.", "With the same couplings, quantum spins S would have mean-field and Curie–Weiss temperatures (S + 1)/S times as large as these classical ones.", "The remaining notes are on the crystal's structure and ground state.", "A partly filled 5f shell has several states in r²SCAN, and a calculation can end in one that is up to 0.1 eV per atom above the lowest, with another gap and another ranking of the magnetic orders.", "The ground state's moments on neptunium are the spins alone, without the orbital moments that spin–orbit coupling brings. The real moments on neptunium, and their order, may be quite different, or they may vanish.", "r²SCAN puts the filled 5f levels of neptunium too high and the empty ones too low, so the real gap may be much wider than r²SCAN's.", "The ground state's two gaps alone don't show whether spin–orbit coupling has inverted the bands.", "With spin–orbit coupling a gap in r²SCAN+rVV10 is usually too narrow, unless the bands are inverted, so it needn't be nearer the real one than the gap without.", "r²SCAN+rVV10 can choose the wrong magnetic order, or give one to a crystal that really has none."], "caution": "Some of these results are doubtful; see the notes after them.", "structure": {"cell": {"a": 7.19, "b": 12.453, "c": 8.001, "beta": 107.42}, "sites": [["Rb", "2a", 0, 0, 0], ["Rb", "4g", 0, 0.3323, 0], ["Bi", "4h", 0, 0.1665, 0.5], ["Np", "2d", 0, 0.5, 0.5], ["S", "4i", 0.2354, 0, 0.7017], ["S", "8j", 0.2331, 0.3341, 0.7014]], "relaxed_in": "r²SCAN+rVV10", "starting_structure": "a calculated one from the Alexandria database"}, "values": {"neel_temperature_K": null}, "ground_state": {"method": "r²SCAN+rVV10", "program": "dft", "energy_above_hull_meV_per_atom": 0, "magnetic_order": "antiferromagnetic", "kind_of_order_is_decided_in_this_method": false}, "notes_on_the_results": {"notes": ["Because of the f moments of Np, none of the figures below is given as a value.", "In this calculation it is an insulator. Its spins are Np 3.99 μB, with what they induce around them. Spin–orbit coupling is left out, and the functional describes the f moments of Np badly, so what follows may be far from the truth.", "The chief couplings in meV, each with the first atom's number of such neighbours and how their spins lie: Np–Np −0.25 (6 at 7.19 Å, 67% opposed).", "All of one atom's couplings add up to: Np +0.52 meV. In such a sum each counts as positive where it favours this order. The model fades them out between 7 and 14 Å, and each sum is of the faded ones, though the chief couplings are given whole. Pairs that the crystal's symmetry relates have different couplings in this order, which no Heisenberg model on a rigid lattice would give. The couplings are therefore averaged, and then add up to: Np +0.50 meV. In the model, parallel spins lie 0.98 meV per spin above this order, with the structure held.", "Cooled in UppASD, the model ends in a spiral or canted state, 0.13 meV per spin below this order. That gain is 33.9% of the cooled state's energy. In that state the Np–Np pairs at 7.19 Å that are parallel in this order have a mean cosine of −0.50, and the Np–Np pairs at 7.19 Å that are opposed in this order have a mean cosine of −0.50. That is for the averaged couplings. With those that were calculated, a small turn lowers this order's energy markedly, so a canted state or another order may lie lower.", "In a classical Monte Carlo (UppASD) the cooled state orders at 1.2 K, against 3.0 K in mean field. That state isn't the collinear order that was calculated. Couplings from small turns may not hold so far from the calculated order, so they suggest only that turning some spins would lower it. The Curie–Weiss temperature is −5.7 K for these classical spins.", "In our tests this response put near neighbours' couplings up to about 4 meV too far in favour of the order that it started from. With couplings as weak as these, that can decide whether the order is stable, and raise its temperature and its magnons' energies and speeds.", "The remaining notes are on the crystal's structure and ground state.", "Its orders lie further apart than couplings of spins could put them, mostly by their fillings of the 5f orbitals, so the order is in doubt."]}, "run_times": {"this_property": ["r²SCAN single point (24 atoms, 24 k-points, spin-polarised, light settings): 2.4 min on 16 vCPUs (Intel Xeon).", "r²SCAN single point with exchange couplings (24 atoms, 32 k-points, spin-polarised): 11 min on 32 vCPUs (Intel Xeon).", "UppASD, classical Heisenberg Monte Carlo temperature scan with the model's ground state (2 spins and 30 couplings per cell, supercells of some thousands of spins): 2.9 min on 16 vCPUs (Intel Xeon).", "Together these used 7.5 vCPU-hours."]}}